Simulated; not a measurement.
{"formula": "MnAgZn2", "space_group": "P4/mmm", "property": "magnetic ground state among collinear orders", "method": {"name": "r²SCAN", "program": "dft", "known_error": "On metals of V to Ni other than oxides and halides in our tests, it told rightly whether a magnet has a net moment or is an antiferromagnet in 82 of 96, made strong magnets' net moments 14% too large on average, and gave moments to 13 of 22 that have no magnetic order. Its competing phases and elements may have used any of our builds. Put on one zero, their energies agreed within 0.13 meV per atom in nine of ten, but about one magnetic run in fifty ended in another state."}, "notes": ["The moments are spins alone, and a site's is that within a sphere whose radius is about 0.4 of its atom's shortest bond.", "Plain r²SCAN's moments in the antiferromagnetic metals that we tested were about right where the measured ones are large, but 1 to 2 μB too high where those are about 2 μB or less. Plain r²SCAN also gives moments, small or large, to many metals that have no magnetic order."], "caution": "Some of these results are doubtful; see the notes after them.", "values": {"magnetic_order": "antiferromagnetic", "kind_of_order_is_decided_in_this_method": true, "net_moment_μB_per_formula_unit": 0.0, "site_moments_μB": {"Mn": [3.84, -3.84], "Zn": [0.06, -0.06]}, "list_of_orders": [{"order": "spins opposed in none of the Mn–Mn pairs at 2.82 Å and half at 7.53 Å", "energy_meV_per_magnetic_atom": -4.4}, {"order": "the ground state's order (spins opposed in none of the Mn–Mn pairs at 2.82 Å and all at 7.53 Å)", "energy_meV_per_magnetic_atom": -3.6}, {"order": "parallel spins", "energy_meV_per_magnetic_atom": 0}, {"order": "spins opposed in 1/4 of the Mn–Mn pairs at 2.82 Å and none at 7.53 Å", "energy_meV_per_magnetic_atom": 40}, {"order": "spins opposed in all of the Mn–Mn pairs at 2.82 Å and none at 7.53 Å", "energy_meV_per_magnetic_atom": 67}]}, "structure": {"cell": {"a": 2.85, "c": 7.378}, "sites": [["Mn", "1a", 0, 0, 0], ["Ag", "1b", 0, 0, 0.5], ["Zn", "2h", 0.5, 0.5, 0.2428]], "relaxed_in": "r²SCAN", "starting_structure": "a calculated one from the Alexandria database"}, "ground_state": {"method": "r²SCAN", "program": "dft", "energy_above_hull_meV_per_atom": 25}, "notes_on_the_results": {"notes": ["By their coarse meshes of k-points, the list's energies can be several meV off.", "Spins are parallel out to 6.37 Å, and opposed in all of the Mn–Mn pairs at 7.38 Å and in all at 7.91 Å. The spins form alternating (001) layers, 7.4 Å apart.", "This is the lowest state found from nine collinear starts. The list's distances and energies, per Mn, are from rougher runs with fewer k-points, on the structure to which parallel spins first relaxed. With the two compared states relaxed and with the full k-points, this state lies 7.2 meV per Mn below parallel spins. The order that is lowest in the list ends 3.8 meV per Mn above this one. The list leaves out further states, from +53 up."]}}